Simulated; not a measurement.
{"material": "Ba(110) on LaScO₃(001) (orthorhombic perovskite structure)", "family": "metal films on oxides and halides", "design": {"metal": "Ba(110)", "substrate": "LaScO3(001)"}, "interface": "Ba(110) on LaScO₃(001) (orthorhombic perovskite structure)", "metal_structure": "bcc", "model": "A clean film on a clean face, at 0 K. It is strained to a common cell with at least six of its atoms to a layer, and never to a smaller one or a multiple of that, even where the two lattices match, so it usually meets the face at many different sites. The work of adhesion is the work to part them, or twice the metal's surface energy if that is less. The contact angle follows from it by the Young–Dupré equation.", "method": "r²SCAN+rVV10 with PAW at 450 eV, in the DFT code. The learned potential PET-MAD searched for the face's reconstruction and the film's placing, and DFT relaxed the lowest that it found, with the ceramic's lower half held and the film's outer layers rigid. There is no dipole correction. Each material's crystal and surface energy, and an insulator's band edges, were calculated once beforehand, and aren't among this design's timed runs.", "check_against_measurements": {"summary": "The work of adhesion was compared with published wetting, mostly read at second hand (Harding 1970, Ogino 1973, Li 1992, Gladkikh 2015, and others). Nearly all is of liquid drops, whose works were divided by 0.78, the median ratio of the liquids' measured tensions to the calculated surface energies. On 46 pairs, changes were 0.73 J/m² off, against 0.84 for predicting none, but changes of substrate alone were no better than predicting none, and Fe, Co and Ni on silica came out about 1 J/m² too low. So the least change is supported only for a change of metal. A single contact angle, fitted to all pairs, does better, at 0.60. Pairs that reacted in the laboratory were left out, though some are allowed here, such as Ti on MgO. The angle was not scored, and the height and the barrier are unchecked. Three pairs that were found later, on Y₂O₃ and BaTiO₃, were missed by 0.4 to 0.6 J/m², and leave those figures nearly as they are. Only 16 of the listed crystals were compared, so the rest are unchecked, as are films of Sb, Bi and compounds.", "properties": {"work of adhesion": {"bar": "missed, with an error in a change of 0.73 J/m² where at most 0.45 was allowed, and 73% of signs right where 80% were needed", "least_change_taken_as_resolved": "0.8 J/m²"}}, "failed": {"a work of adhesion's change between two substrates": "an error in a change of 0.68 J/m², against a bar of 0.45 and 0.60 for predicting no change"}}, "caution": "Some of these results are doubtful; see the notes after them.", "work_of_adhesion_J_per_m2": 0.8, "work_to_part_J_per_m2": 0.84, "work_to_part_before_sides_relax_J_per_m2": 1.49, "work_to_part_by_PET_MAD_J_per_m2": 0.64, "given_back_as_sides_relax_J_per_m2": {"film": 0.19, "ceramic": 0.46}, "contact_angle_degrees": 0, "metal_surface_energy_J_per_m2": 0.4, "ceramic_surface_energy_mean_of_both_faces_J_per_m2": 1.52, "first_layer_above_highest_ceramic_atom_angstrom": 1.87, "first_layer_to_nearest_ceramic_atom": {"Ba–O": {"least_angstrom": 2.56, "mean_angstrom": 2.67, "film_atoms": 8, "film_atoms_near_the_least": 8, "near_means_within_angstrom": 0.35}, "Ba–La": {"least_angstrom": 3.38, "mean_angstrom": 3.72, "film_atoms": 8, "film_atoms_near_the_least": 3, "near_means_within_angstrom": 0.35}, "Ba–Sc": {"least_angstrom": 3.52, "mean_angstrom": 3.85, "film_atoms": 8, "film_atoms_near_the_least": 5, "near_means_within_angstrom": 0.35}}, "in_the_top_angstrom_of_a_cell_of_the_bare_face": "3 O, 2 La and 2 Sc", "area_angstrom2": 139.9, "film_principal_strains": [-0.0014, -0.0132], "angle_as_laid_between_film_shortest_in_plane_bond_and_face_shortest_repeat_degrees": 0.0, "k_mesh": [3, 2, 1], "electron_barrier_with_HSE06_edges_eV": 1.31, "ceramic_HSE06_gap_on_its_mesh_eV": 5.86, "barrier_range_over_the_middle_atoms_eV": 0.55, "barrier_definition": "The bulk's HSE06 conduction edge, lined up on the electrostatic potential at the slab's middle atoms, less the slab's r²SCAN+rVV10 Fermi level. The range is the span of those atoms' line-ups. That span is between single sites of a thin, relaxed slab, and isn't the mean's error. In 173 test designs the innermost atoms alone moved the mean by at most about 0.25 eV.", "bulk_HSE06_and_r2SCAN_edges_seconds_on_16_CPUs": 309, "crystals": ["LaScO₃ is indexed in Pnma, with a = 5.776 Å, b = 8.071 Å, c = 5.665 Å, as DFT relaxed it. It started from the Crystallography Open Database's entry 1532823, which PET-MAD relaxed first."], "structure_relaxed_by_PET_MAD": {"cell_angstrom": [[5.776, 8.071, 0.0], [-11.551, 8.071, 0.0], [0.0, 0.0, 34.34]], "elements": ["O", "O", "O", "O", "O", "O", "O", "O", "O", "La", "La", "La", "Sc", "Sc", "Sc", "Sc", "Sc", "Sc", "La", "La", "La", "O", "O", "O", "O", "O", "O", "O", "O", "O", "O", "O", "O", "O", "O", "O", "O", "O", "O", "La", "La", "La", "Sc", "Sc", "Sc", "Sc", "Sc", "Sc", "La", "La", "La", "O", "O", "O", "O", "O", "O", "O", "O", "O", "O", "O", "O", "O", "O", "O", "O", "O", "O", "La", "La", "La", "Sc", "Sc", "Sc", "Sc", "Sc", "Sc", "La", "La", "La", "O", "O", "O", "O", "O", "O", "O", "O", "O", "O", "O", "O", "O", "O", "O", "O", "O", "O", "La", "La", "La", "Sc", "Sc", "Sc", "Sc", "Sc", "Sc", "La", "La", "La", "O", "O", "O", "O", "O", "O", "O", "O", "O", "Ba", "Ba", "Ba", "Ba", "Ba", "Ba", "Ba", "Ba", "Ba", "Ba", "Ba", "Ba", "Ba", "Ba", "Ba", "Ba", "Ba", "Ba", "Ba", "Ba", "Ba", "Ba", "Ba", "Ba", "Ba", "Ba", "Ba", "Ba", "Ba", "Ba", "Ba", "Ba"], "positions_angstrom": [[-2.062, 12.186, 5.5], [-7.838, 12.186, 5.5], [-2.062, 4.114, 5.5], [-7.838, 8.003, 5.502], [3.713, 8.003, 5.502], [-2.063, 8.003, 5.502], [0.271, 10.094, 5.806], [-5.505, 10.094, 5.806], [0.271, 2.022, 5.806], [-3.078, 14.129, 6.321], [2.697, 6.058, 6.321], [-3.078, 6.058, 6.321], [-6.022, 8.155, 6.372], [5.529, 8.155, 6.372], [-0.246, 8.155, 6.372], [-6.022, 12.032, 6.371], [-0.246, 3.96, 6.371], [-0.246, 12.032, 6.371], [-3.091, 10.094, 6.149], [-8.867, 10.094, 6.149], [2.684, 10.094, 6.149], [-5.626, 14.13, 6.53], [0.149, 6.058, 6.53], [-5.626, 6.058, 6.53], [-4.145, 11.828, 7.514], [1.631, 3.757, 7.514], [-4.145, 3.757, 7.514], [-4.145, 8.366, 7.516], [-9.921, 8.366, 7.516], [1.63, 8.366, 7.516], [-1.11, 11.755, 8.126], [-6.886, 11.755, 8.126], [-1.11, 3.684, 8.126], [-1.109, 8.428, 8.128], [-6.885, 8.428, 8.128], [4.666, 8.428, 8.128], [-8.427, 6.056, 8.607], [3.124, 6.056, 8.607], [-2.651, 6.056, 8.607], [-5.522, 10.093, 9.157], [0.253, 2.021, 9.157], [0.253, 10.093, 9.157], [-2.899, 8.07, 9.166], [-8.675, 8.07, 9.166], [2.876, 8.07, 9.166], [-2.899, 12.114, 9.165], [2.877, 4.042, 9.165], [-2.899, 4.042, 9.165], [-5.967, 6.056, 9.18], [-5.967, 14.127, 9.18], [-0.192, 6.056, 9.18], [-3.073, 10.092, 9.693], [-8.848, 10.092, 9.693], [2.703, 10.092, 9.693], [-4.596, 12.525, 10.339], [1.18, 4.453, 10.339], [-4.596, 4.453, 10.339], [-10.372, 7.654, 10.339], [1.18, 7.654, 10.339], [-4.596, 7.654, 10.339], [-1.746, 12.504, 10.924], [-7.513, 12.484, 10.94], [-1.727, 4.43, 10.901], [-7.517, 7.67, 10.931], [4.049, 7.681, 10.918], [-1.73, 7.683, 10.89], [-0.2, 10.102, 11.547], [-6.002, 10.087, 11.547], [-0.183, 2.014, 11.561], [-3.103, 14.13, 11.989], [2.67, 6.058, 11.981], [-3.115, 6.06, 11.903], [-5.801, 8.068, 12.01], [5.764, 8.048, 12.017], [-0.001, 8.059, 11.975], [-5.789, 12.107, 12.025], [-0.003, 4.046, 11.988], [-0.015, 12.134, 11.999], [-2.642, 10.105, 12.008], [-8.448, 10.131, 12.049], [-2.651, 1.988, 12.025], [-5.527, 14.11, 12.57], [0.215, 6.057, 12.509], [-5.563, 6.07, 12.552], [-4.08, 11.644, 13.247], [1.694, 3.654, 13.221], [-4.09, 3.62, 13.16], [-4.085, 8.565, 13.184], [-9.865, 8.481, 13.238], [1.715, 8.482, 13.165], [-1.144, 11.775, 13.77], [-6.936, 11.67, 13.805], [-1.149, 3.696, 13.754], [-1.156, 8.432, 13.705], [-6.95, 8.437, 13.83], [4.619, 8.442, 13.769], [-8.492, 6.06, 14.522], [3.156, 6.049, 14.368], [-2.642, 6.069, 14.295], [-5.462, 10.045, 14.738], [0.166, 2.044, 14.749], [0.255, 10.027, 14.679], [-2.914, 8.076, 14.809], [-8.765, 8.149, 14.897], [2.856, 8.053, 14.904], [-2.899, 12.053, 14.897], [2.835, 4.061, 14.927], [-2.964, 4.054, 14.764], [-5.896, 6.027, 14.861], [-5.803, 14.094, 14.892], [-0.132, 6.044, 14.782], [-2.88, 10.055, 15.477], [-9.033, 10.116, 15.454], [-3.105, 2.044, 15.322], [-4.629, 12.366, 16.071], [1.118, 4.45, 16.063], [-4.47, 4.464, 16.067], [-10.402, 7.655, 16.175], [1.059, 7.772, 15.875], [-4.629, 7.701, 15.882], [1.154, 6.384, 18.01], [1.872, 2.488, 17.96], [-5.944, 11.805, 18.216], [-3.875, 6.28, 17.882], [-3.378, 2.402, 17.822], [5.191, 7.62, 18.327], [-8.789, 6.142, 17.839], [-2.23, 10.08, 17.974], [1.976, 8.473, 21.89], [3.317, 4.523, 21.828], [-3.959, 12.458, 21.812], [-2.337, 8.312, 21.85], [-1.053, 4.281, 21.558], [0.606, 0.351, 21.954], [-6.699, 8.479, 21.462], [-5.541, 4.31, 21.617], [0.423, 6.42, 25.298], [1.867, 2.384, 25.298], [-5.353, 10.455, 25.298], [-3.909, 6.42, 25.298], [-2.465, 2.384, 25.298], [4.755, 6.42, 25.298], [-8.241, 6.42, 25.298], [-1.021, 10.455, 25.298], [1.867, 8.438, 28.84], [3.311, 4.402, 28.84], [-3.909, 12.473, 28.84], [-2.465, 8.438, 28.84], [-1.021, 4.402, 28.84], [0.423, 0.366, 28.84], [-6.797, 8.438, 28.84], [-5.353, 4.402, 28.84]]}, "structure_relaxed_by_DFT": {"cell_angstrom": [[5.776, 8.071, 0.0], [-11.551, 8.071, 0.0], [0.0, 0.0, 34.34]], "elements": ["O", "O", "O", "O", "O", "O", "O", "O", "O", "La", "La", "La", "Sc", "Sc", "Sc", "Sc", "Sc", "Sc", "La", "La", "La", "O", "O", "O", "O", "O", "O", "O", "O", "O", "O", "O", "O", "O", "O", "O", "O", "O", "O", "La", "La", "La", "Sc", "Sc", "Sc", "Sc", "Sc", "Sc", "La", "La", "La", "O", "O", "O", "O", "O", "O", "O", "O", "O", "O", "O", "O", "O", "O", "O", "O", "O", "O", "La", "La", "La", "Sc", "Sc", "Sc", "Sc", "Sc", "Sc", "La", "La", "La", "O", "O", "O", "O", "O", "O", "O", "O", "O", "O", "O", "O", "O", "O", "O", "O", "O", "O", "La", "La", "La", "Sc", "Sc", "Sc", "Sc", "Sc", "Sc", "La", "La", "La", "O", "O", "O", "O", "O", "O", "O", "O", "O", "Ba", "Ba", "Ba", "Ba", "Ba", "Ba", "Ba", "Ba", "Ba", "Ba", "Ba", "Ba", "Ba", "Ba", "Ba", "Ba", "Ba", "Ba", "Ba", "Ba", "Ba", "Ba", "Ba", "Ba", "Ba", "Ba", "Ba", "Ba", "Ba", "Ba", "Ba", "Ba"], "positions_angstrom": [[-2.062, 12.186, 5.5], [-7.838, 12.186, 5.5], [-2.062, 4.114, 5.5], [-7.838, 8.003, 5.502], [3.713, 8.003, 5.502], [-2.063, 8.003, 5.502], [0.271, 10.094, 5.806], [-5.505, 10.094, 5.806], [0.271, 2.022, 5.806], [-3.078, 14.129, 6.321], [2.697, 6.058, 6.321], [-3.078, 6.058, 6.321], [-6.022, 8.155, 6.372], [5.529, 8.155, 6.372], [-0.246, 8.155, 6.372], [-6.022, 12.032, 6.371], [-0.246, 3.96, 6.371], [-0.246, 12.032, 6.371], [-3.091, 10.094, 6.149], [-8.867, 10.094, 6.149], [2.684, 10.094, 6.149], [-5.626, 14.13, 6.53], [0.149, 6.058, 6.53], [-5.626, 6.058, 6.53], [-4.145, 11.828, 7.514], [1.631, 3.757, 7.514], [-4.145, 3.757, 7.514], [-4.145, 8.366, 7.516], [-9.921, 8.366, 7.516], [1.63, 8.366, 7.516], [-1.11, 11.755, 8.126], [-6.886, 11.755, 8.126], [-1.11, 3.684, 8.126], [-1.109, 8.428, 8.128], [-6.885, 8.428, 8.128], [4.666, 8.428, 8.128], [-8.427, 6.056, 8.607], [3.124, 6.056, 8.607], [-2.651, 6.056, 8.607], [-5.522, 10.093, 9.157], [0.253, 2.021, 9.157], [0.253, 10.093, 9.157], [-2.899, 8.07, 9.166], [-8.675, 8.07, 9.166], [2.876, 8.07, 9.166], [-2.899, 12.114, 9.165], [2.877, 4.042, 9.165], [-2.899, 4.042, 9.165], [-5.967, 6.056, 9.18], [-5.967, 14.127, 9.18], [-0.192, 6.056, 9.18], [-3.073, 10.092, 9.693], [-8.848, 10.092, 9.693], [2.703, 10.092, 9.693], [-4.596, 12.525, 10.339], [1.18, 4.453, 10.339], [-4.596, 4.453, 10.339], [-10.372, 7.654, 10.339], [1.18, 7.654, 10.339], [-4.596, 7.654, 10.339], [-1.731, 12.527, 10.877], [-7.485, 12.524, 10.874], [-1.713, 4.446, 10.856], [-7.499, 7.633, 10.876], [4.068, 7.664, 10.866], [-1.716, 7.673, 10.85], [-0.174, 10.104, 11.484], [-5.989, 10.083, 11.488], [-0.157, 2.016, 11.498], [-3.121, 14.131, 12.018], [2.66, 6.054, 11.971], [-3.128, 6.058, 11.902], [-5.807, 8.065, 12.017], [5.766, 8.055, 12.03], [-0.002, 8.078, 11.989], [-5.799, 12.098, 12.042], [0.005, 4.037, 11.998], [-0.021, 12.126, 12.009], [-2.628, 10.117, 12.054], [-8.44, 10.105, 12.107], [-2.631, 1.998, 12.079], [-5.574, 14.106, 12.576], [0.169, 6.065, 12.486], [-5.608, 6.061, 12.555], [-4.058, 11.691, 13.194], [1.771, 3.747, 13.096], [-4.053, 3.671, 13.108], [-4.058, 8.531, 13.127], [-9.817, 8.391, 13.145], [1.748, 8.446, 13.107], [-1.185, 11.716, 13.718], [-6.936, 11.653, 13.77], [-1.137, 3.674, 13.733], [-1.16, 8.501, 13.686], [-6.987, 8.457, 13.746], [4.608, 8.497, 13.718], [-8.524, 6.035, 14.514], [3.145, 6.068, 14.328], [-2.614, 6.075, 14.23], [-5.543, 9.969, 14.851], [0.063, 2.048, 14.907], [0.222, 10.056, 14.806], [-2.95, 8.06, 14.777], [-8.812, 8.131, 14.875], [2.818, 8.065, 14.862], [-2.977, 12.024, 14.892], [2.779, 4.07, 14.857], [-2.987, 4.09, 14.759], [-6.018, 5.988, 14.871], [-5.896, 14.073, 14.91], [-0.178, 6.047, 14.767], [-2.946, 10.036, 15.452], [-9.027, 10.114, 15.303], [-3.046, 2.064, 15.244], [-4.672, 12.336, 16.06], [1.063, 4.394, 15.897], [-4.516, 4.464, 15.97], [-10.419, 7.692, 16.127], [1.032, 7.846, 15.806], [-4.67, 7.71, 15.762], [0.934, 6.329, 17.949], [2.002, 2.317, 17.888], [-5.716, 11.485, 18.283], [-4.162, 6.359, 17.879], [-3.234, 2.36, 17.822], [5.137, 7.363, 18.384], [-8.76, 6.145, 17.775], [-2.094, 10.047, 17.965], [1.844, 8.495, 21.8], [3.309, 4.533, 21.773], [-3.904, 12.549, 21.785], [-2.486, 8.411, 21.76], [-1.08, 4.307, 21.448], [0.521, 0.422, 21.88], [-6.787, 8.465, 21.423], [-5.49, 4.338, 21.666], [0.43, 6.433, 25.278], [1.874, 2.397, 25.278], [-5.346, 10.469, 25.278], [-3.902, 6.433, 25.278], [-2.458, 2.397, 25.278], [4.762, 6.433, 25.278], [-8.234, 6.433, 25.278], [-1.014, 10.469, 25.278], [1.874, 8.451, 28.82], [3.318, 4.415, 28.82], [-3.902, 12.487, 28.82], [-2.458, 8.451, 28.82], [-1.014, 4.415, 28.82], [0.43, 0.38, 28.82], [-6.79, 8.451, 28.82], [-5.346, 4.415, 28.82]]}, "work_of_adhesion_is_capped": "The calculated work to part is larger than the metal's own work of cohesion, so the work of adhesion is the latter. The work to part is the interface's, and a margin of under about 0.1 J/m² doesn't settle which would break first.", "notes_on_the_results": {"warnings": ["The first layer's atoms have moved sideways against one another by 0.7 Å in rms, so that layer has turned or rearranged under the rest of the film, and the results are for that structure. In PET-MAD this placing takes 0.64 J/m² to part, against a median of 0.62 for all 16.", "The ceramic's top, from which the height is taken, is at its highest O, and 0.44 Å above the bare face's. Of the atoms in its outer 1 Å, 5 of 9 O have risen by 0.12 to 0.44 Å, 1 of 9 O has sunk by 0.14 Å and 4 of 6 La have sunk by 0.11 to 0.22 Å. The rest have kept their heights within 0.1 Å."]}, "run_times": ["search of a film's placings with PET-MAD (152 atoms): 261 s on 16 vCPUs (AMD EPYC).", "r²SCAN+rVV10 relaxation of a slab, 5 runs (32 to 152 atoms): 21 to 1,499 s each on 16 vCPUs (AMD EPYC).", "r²SCAN+rVV10 levels of a slab (152 atoms): 171 s on 16 vCPUs (AMD EPYC)."]}